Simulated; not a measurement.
{"formula": "NbFeRhZn", "space_group": "F-43m", "property": "magnetic ordering temperature, exchange couplings and magnons", "method": {"name": "r²SCAN linear response, with a classical Monte Carlo", "program": "The DFT code and UppASD 6.0.2"}, "notes": ["The spins are turned slightly, with all the electrons free to relax, and the energy is mapped on E = −Σ J e·e over pairs of unit vectors, so a positive J favours parallel spins.", "The response is on a k-mesh of 432 points, with 172 empty bands and a smearing of 0.1 eV.", "The model leaves out anisotropy, which can hold a collinear order against a small gain.", "The Curie–Weiss temperature is much rougher than an ordering temperature, and can have the wrong sign where couplings compete.", "A coupling's neighbours are the number of such pairs that an atom of its first site has, on average.", "The remaining notes are on the crystal's structure and ground state.", "r²SCAN puts the magnetic metals Cr, Fe and Co too low in energy beside many of their compounds, so one that has been made can seem unstable, most of all where that element is among its competing phases.", "r²SCAN can give a metal moments that are too large, or that the real one lacks, and can choose the wrong order."], "caution": "Some of these results are doubtful; see the notes after them.", "values": {"neel_temperature_K": null, "mean_field_temperature_K": null, "curie_weiss_temperature_K": -1150, "model_keeps_the_order": false, "magnon_bandwidth_meV": null, "mean_spins_with_what_they_induce_μB": {"Fe": 1.62}, "chief_couplings": [{"pair": "Fe–Fe", "distance_Å": 4.3, "neighbours": 12, "spins": "67% opposed", "J_meV": -24.3}, {"pair": "Fe–Fe", "distance_Å": 6.08, "neighbours": 4, "spins": "parallel", "J_meV": 8.9}, {"pair": "Fe–Fe", "distance_Å": 6.08, "neighbours": 2, "spins": "opposed", "J_meV": -4.4}, {"pair": "Fe–Fe", "distance_Å": 7.45, "neighbours": 8, "spins": "parallel", "J_meV": -2.7}, {"pair": "Fe–Fe", "distance_Å": 7.45, "neighbours": 8, "spins": "opposed", "J_meV": -0.7}, {"pair": "Fe–Fe", "distance_Å": 7.45, "neighbours": 8, "spins": "parallel", "J_meV": 0.4}, {"pair": "Fe–Fe", "distance_Å": 8.6, "neighbours": 12, "spins": "67% opposed", "J_meV": -1.3}, {"pair": "Fe–Fe", "distance_Å": 9.62, "neighbours": 24, "spins": "67% opposed", "J_meV": {"from": -0.9, "to": 1.6}}]}, "structure": {"cell": {"a": 6.084}, "sites": [["Nb", "4a", 0, 0, 0], ["Fe", "4c", 0.25, 0.25, 0.25], ["Rh", "4d", 0.75, 0.75, 0.75], ["Zn", "4b", 0.5, 0.5, 0.5]], "relaxed_in": "r²SCAN", "starting_structure": "a calculated one from the Open Quantum Materials Database"}, "ground_state": {"method": "r²SCAN", "program": "dft", "energy_above_hull_meV_per_atom": 103, "magnetic_order": "antiferromagnetic"}, "notes_on_the_results": {"notes": ["In this calculation it is a metal.", "All of one atom's couplings add up to: Fe +132 meV. In such a sum each counts as positive where it favours this order. The model fades them out between 7 and 14 Å, and each sum is of the faded ones, though the chief couplings are given whole. Pairs that the crystal's symmetry relates have different couplings in this order, which no Heisenberg model on a rigid lattice would give. One cause may be that the order strains the cell, so that the pairs' lengths differ from those listed by up to 0.08 Å. The couplings are therefore averaged, and then add up to: Fe +102 meV. In the model, parallel spins lie 199 meV per spin above this order, with the structure held.", "Cooled in UppASD, the model ends in another collinear order, 7.7 meV per spin below this order. That gain is 13.1% of the cooled state's energy. In that state the Fe–Fe pairs at 4.30 Å that are opposed in this order have a mean cosine of −0.50, and the Fe–Fe pairs at 4.30 Å that are parallel in this order have a mean cosine of 0.00. That is for the averaged couplings. With those that were calculated, a small turn lowers this order's energy markedly, so a canted state or another order may lie lower.", "In a classical Monte Carlo (UppASD) the cooled state orders at 219 K, against 454 K in mean field. Since that state isn't the collinear order that was calculated, neither of its temperatures is given as a value. Couplings from small turns may not hold so far from the calculated order, so they suggest only that turning some spins would lower it.", "The remaining notes are on the crystal's structure and ground state.", "In its magnetic order, a distortion strains the crystal by up to 1.3%, which is averaged out in the structure that is given."]}, "run_times": {"this_property": ["r²SCAN single point (16 atoms, 75 k-points, spin-polarised, light settings): 20 s on 4 vCPUs (Intel Xeon).", "r²SCAN single point with exchange couplings (16 atoms, 432 k-points, spin-polarised): 53 min on 16 vCPUs (Intel Xeon).", "UppASD, classical Heisenberg Monte Carlo temperature scan with the model's ground state (4 spins and 400 couplings per cell, supercells of some thousands of spins): 45 s on 16 vCPUs (Intel Xeon).", "Together these used 14 vCPU-hours."]}}